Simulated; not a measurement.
{"material": "amorphous SiO₂/largely crystalline HfO₂ with an oxide layer of 50% Ce and 50% Gd, at 10.9×10¹⁴ cations/cm²", "family": "thinner and thicker dipole layers between amorphous silica and largely crystalline hafnia", "design": {"dopant": "Ce", "codopant": "Gd", "share": 50, "cations": 12}, "added_cations_1e14_per_cm2": {"Ce": 5.44, "Gd": 5.44}, "method": "Learned potentials made this structure. NEP89 quenched the two films, and PET-MAD relaxed them, and then, with every mass set to 25 u, melted the middle of the stack at 5000 K, held it at 3200 K for 4.5 ps, cooled it to 1400 K in 9 ps and then to 100 K, and relaxed it. r²SCAN in VASP at 420 eV (PAW, Γ point, dipole correction) then relaxed it for up to 12 steps, towards 0.12 eV/Å. Atoms tagged 0 stayed where the potentials put them, and those tagged 2 moved as one body. A threshold shift is the vacuum step of a blank, which is the same stack with a layer of HfO₂, less this stack's. The learned potential is poor for open 4f shells, so it melted Y in place of Gd, and only the DFT relaxation tells the two apart. There Gd is trivalent, with its 4f electrons held in the core, so their levels are left out of the gap. Our DFT code has no PAW file of Eu, Gd or Yb with 4f in the core, so VASP calculated these cells. The undoped ones are our DFT code's. The blank's layer has as many cations as this one. What HSE06 adds to the blank is taken from a blank with eight. No cell was tested for whether bonds still join the silica to the hafnia.", "check_against_measurements": "At this dose the method failed its check. With La, Al and Y, mean shifts from the blank were 0.37 V off, where predicting no shift gives 0.29, though the three came out in the measured order. From the stack with no layer, which wasn't the check's zero, they were 0.20 V off. The measured values were interpolated or scaled from other doses, and the other elements and quantities are unchecked at this one. No measured shift was compared for Ce. Measured with Gd alone, in other stacks: about −0.35 V from a cap of unknown dose, though +0.11 V without the gate's silicon overlayer (Caraveo-Frescas et al., Applied Physics Letters, 2012).", "limits": "There is no silicon channel, gate metal or fixed charge, and the layer was put at the interface by hand. The potentials have no explicit long-range electrostatics. PET-MAD's energies favour large dipoles more than r²SCAN's do, so it probably exaggerates differences between layers. The slab's free faces can set its gap. The melt's height is fixed by an assumed volume for each oxide, which the added thickness mostly repeats.", "note": "This is one small glass. Its step scatters from glass to glass by 0.6 to 1.2 V, depending on the layer, so only the mean of many is a prediction. A state's shares are of its weight inside VASP's PAW spheres, and another division would give other shares.", "zero_of_the_shifts": "The blank only adds HfO₂ to HfO₂, which should shift nothing, yet its vacuum step lies 0.41 ± 0.05 V from that of the stack with no layer, for an unknown cause. So the zero of these shifts is unsure by about that much, and those from the blank were mostly more negative than the measured ones.", "threshold_shift_of_all_cells_V": {"mean": -0.702, "standard_error": 0.07, "cells": 125, "mean_from_the_stack_with_no_layer": -0.285}, "r2SCAN": {"vacuum_step_hafnia_less_silica_eV": -1.729, "slab_gap_eV": 1.359, "highest_filled_state_shares": {"O": 0.92, "Si": 0.0, "Hf": 0.0, "Ce": 0.02, "Gd": 0.05}, "lowest_empty_state_shares": {"O": 0.02, "Si": 0.0, "Hf": 0.0, "Ce": 0.98, "Gd": 0.0}, "threshold_shift_V": -0.187, "largest_force_left_eV_per_angstrom": 0.156, "dopants": {"Ce": {"effective_coordination_number": 6.17, "oxygen_bond_angstrom": 2.302, "share_of_its_oxygens_on_Si": 0.27, "share_of_its_oxygens_on_Hf": 0.73}, "Gd": {"effective_coordination_number": 5.36, "oxygen_bond_angstrom": 2.289, "share_of_its_oxygens_on_Si": 0.64, "share_of_its_oxygens_on_Hf": 0.36}}, "Si_O_Si_bridges": 39, "oxygens_on_one_Si": 18, "O_O_bonds": 0}, "structure_from_the_learned_potentials": {"cell_angstrom": [10.5, 10.5, 31.0], "elements": "O Si Si Si O O O Si O O O Si Si O Si O Si Si Si O Si O O Si O O O Si Si O O O O O Si O O Si O O Si O O O O Si O O Si O O O O Si O Si O O O Si Si O O Si O O O O O O O O O O O O O O O Hf O O O Hf O O O Hf O O Hf O Hf O O O O Hf O O O Hf O O Hf O O Hf Hf Hf O O O Hf O Hf O O O O O Hf Hf Hf Hf O O O Hf Hf O O Hf O O O Hf Hf Hf O Hf O O O O O Ce O O Ce O O O Gd O O Gd O O O Gd Gd Ce O Gd Ce Gd Ce O O O O O O Ce O O", "tags": "001111000001101110010001101001100011101001111100110101001111100011011110122121111112121212212111211222211221211221212212121221111222122211212221111111111111111111111111111111111", "positions_angstrom": [[3.377, 3.662, 5.986], [4.443, 4.417, 6.969], [7.287, 6.758, 9.049], [2.238, 1.779, 10.859], [6.22, 5.259, 13.028], [8.051, 0.05, 18.152], [4.053, 10.207, 8.434], [3.452, 9.07, 7.431], [10.32, 10.194, 5.799], [0.429, 7.787, 7.082], [9.6, 4.135, 7.297], [3.278, 8.514, 12.411], [4.282, 10.208, 10.103], [0.727, 4.237, 5.342], [10.342, 3.688, 17.948], [3.644, 1.14, 10.437], [1.916, 5.839, 11.916], [1.226, 7.245, 8.431], [0.24, 4.218, 8.416], [1.988, 7.43, 12.453], [5.361, 7.169, 6.914], [0.87, 9.965, 8.254], [9.397, 2.346, 5.308], [9.544, 8.503, 10.035], [0.861, 1.336, 10.036], [4.699, 8.564, 6.527], [8.179, 4.368, 11.474], [9.644, 3.925, 5.71], [10.428, 0.563, 8.929], [3.048, 5.703, 10.671], [9.424, 10.15, 9.832], [4.219, 6.012, 6.847], [7.773, 5.666, 7.941], [6.551, 6.678, 5.922], [9.824, 4.283, 11.356], [2.245, 4.922, 13.181], [10.088, 3.778, 9.806], [0.819, 9.331, 6.754], [2.862, 9.475, 13.692], [2.749, 7.837, 8.269], [1.814, 3.294, 6.188], [8.437, 7.88, 9.058], [10.305, 3.219, 12.448], [4.653, 7.799, 12.68], [1.829, 1.469, 12.389], [4.106, 7.576, 16.518], [6.019, 4.172, 6.577], [0.948, 5.666, 8.527], [6.598, 10.42, 12.133], [5.82, 10.115, 10.669], [9.992, 1.498, 7.676], [9.223, 8.074, 11.528], [1.41, 1.772, 5.778], [3.833, 4.332, 10.115], [2.364, 9.515, 6.303], [7.235, 5.285, 6.432], [5.486, 0.404, 13.166], [2.63, 3.33, 10.606], [0.511, 7.906, 9.727], [6.647, 4.985, 11.486], [8.774, 8.389, 13.037], [4.112, 3.984, 8.494], [5.928, 7.349, 8.442], [10.37, 1.303, 6.094], [6.912, 6.298, 10.542], [0.045, 7.012, 15.952], [1.483, 3.366, 7.786], [7.233, 8.997, 12.871], [3.315, 9.167, 10.909], [5.339, 4.225, 10.785], [0.332, 5.583, 11.488], [8.346, 4.826, 5.315], [1.615, 1.507, 22.006], [3.358, 5.394, 23.874], [10.357, 0.143, 23.871], [8.624, 9.282, 21.646], [6.857, 7.921, 23.684], [2.52, 1.4, 15.947], [4.925, 3.722, 17.627], [3.391, 8.14, 21.566], [3.362, 9.576, 20.049], [3.37, 1.6, 20.149], [1.669, 0.846, 18.362], [10.358, 3.92, 25.26], [10.437, 9.415, 19.778], [8.606, 2.626, 25.631], [5.119, 4.048, 21.43], [1.608, 1.257, 24.154], [3.171, 6.738, 20.045], [5.107, 7.879, 25.639], [3.358, 3.918, 25.257], [5.119, 1.565, 22.012], [5.109, 1.256, 24.154], [0.162, 6.786, 19.883], [5.088, 9.315, 21.879], [8.571, 1.537, 22.029], [3.356, 2.667, 23.67], [6.768, 8.08, 21.581], [5.101, 6.807, 21.985], [1.611, 5.066, 25.691], [3.358, 0.14, 23.868], [8.608, 6.512, 24.171], [1.607, 2.626, 25.624], [0.369, 9.717, 16.398], [1.642, 5.462, 20.442], [8.608, 10.323, 25.688], [10.358, 5.396, 23.878], [5.044, 0.267, 20.379], [10.357, 9.176, 25.266], [1.598, 0.246, 20.333], [6.935, 1.56, 20.082], [5.108, 2.625, 25.626], [10.35, 2.671, 23.673], [8.669, 6.447, 16.102], [5.108, 5.065, 25.689], [10.358, 8.131, 21.53], [10.349, 7.923, 23.685], [8.605, 7.88, 25.646], [6.968, 4.165, 19.54], [6.856, 2.669, 23.671], [0.081, 1.723, 14.716], [8.607, 1.259, 24.156], [10.312, 2.829, 21.569], [5.11, 6.508, 24.167], [6.859, 3.918, 25.259], [8.704, 7.413, 17.998], [4.947, 7.211, 17.912], [7.262, 4.975, 15.743], [8.617, 0.197, 20.208], [3.358, 9.174, 25.263], [6.86, 5.394, 23.876], [1.609, 10.321, 25.685], [6.909, 2.992, 21.505], [5.107, 10.321, 25.686], [1.605, 7.88, 25.638], [8.61, 5.067, 25.692], [0.541, 1.161, 16.557], [3.383, 2.975, 21.596], [6.858, 9.174, 25.265], [1.559, 4.029, 21.84], [1.608, 6.509, 24.168], [6.859, 0.141, 23.871], [3.355, 7.919, 23.682], [8.629, 6.792, 21.897], [8.558, 7.074, 13.959], [7.253, 7.896, 15.98], [6.762, 8.738, 17.813], [5.122, 0.83, 18.301], [9.519, 2.322, 17.6], [8.608, 5.647, 19.77], [6.772, 6.879, 19.878], [8.675, 4.056, 21.51], [4.04, 2.904, 14.444], [6.116, 7.291, 14.042], [1.256, 3.436, 17.199], [7.915, 0.822, 12.035], [0.46, 8.106, 17.858], [1.568, 6.72, 22.062], [9.911, 9.406, 13.597], [6.185, 1.894, 15.891], [9.932, 1.076, 12.689], [4.35, 0.436, 14.886], [6.921, 2.104, 17.742], [4.832, 8.993, 16.022], [1.812, 3.001, 13.961], [3.272, 2.336, 17.937], [1.146, 8.422, 14.695], [5.005, 5.447, 19.529], [4.547, 6.38, 15.465], [6.685, 9.476, 20.005], [3.085, 4.145, 19.736], [9.404, 4.96, 17.573], [2.508, 7.798, 16.71], [1.563, 9.235, 21.786], [5.474, 4.142, 15.097], [0.117, 4.041, 19.593], [10.279, 1.4, 20.187]]}, "structure_after_r2SCAN": {"cell_angstrom": [10.5, 10.5, 31.0], "elements": "O Si Si Si O O O Si O O O Si Si O Si O Si Si Si O Si O O Si O O O Si Si O O O O O Si O O Si O O Si O O O O Si O O Si O O O O Si O Si O O O Si Si O O Si O O O O O O O O O O O O O O O Hf O O O Hf O O O Hf O O Hf O Hf O O O O Hf O O O Hf O O Hf O O Hf Hf Hf O O O Hf O Hf O O O O O Hf Hf Hf Hf O O O Hf Hf O O Hf O O O Hf Hf Hf O Hf O O O O O Ce O O Ce O O O Gd O O Gd O O O Gd Gd Ce O Gd Ce Gd Ce O O O O O O Ce O O", "tags": "001111000001101110010001101001100011101001111100110101001111100011011110122121111112121212212111211222211221211221212212121221111222122211212221111111111111111111111111111111111", "positions_angstrom": [[3.377, 3.662, 5.986], [4.443, 4.417, 6.969], [7.295, 6.775, 9.018], [2.23, 1.806, 10.9], [6.158, 5.22, 12.921], [7.921, 0.05, 17.807], [4.053, 10.207, 8.434], [3.452, 9.07, 7.431], [10.32, 10.194, 5.799], [0.429, 7.787, 7.082], [9.6, 4.135, 7.297], [3.194, 8.454, 12.22], [4.228, 10.23, 10.066], [0.727, 4.237, 5.342], [10.191, 3.626, 17.571], [3.63, 1.168, 10.45], [1.899, 5.756, 11.823], [1.226, 7.245, 8.431], [0.24, 4.218, 8.416], [1.935, 7.356, 12.31], [5.361, 7.169, 6.914], [0.87, 9.965, 8.254], [9.397, 2.346, 5.308], [9.513, 8.501, 9.948], [0.834, 1.301, 10.108], [4.699, 8.564, 6.527], [8.146, 4.334, 11.393], [9.644, 3.925, 5.71], [10.428, 0.563, 8.929], [3.045, 5.691, 10.603], [9.418, 10.156, 9.838], [4.219, 6.012, 6.847], [7.773, 5.666, 7.941], [6.551, 6.678, 5.922], [9.783, 4.27, 11.306], [2.241, 4.844, 13.09], [10.085, 3.725, 9.787], [0.819, 9.331, 6.754], [2.771, 9.38, 13.514], [2.749, 7.837, 8.269], [1.814, 3.294, 6.188], [8.429, 7.915, 8.93], [10.238, 3.242, 12.442], [4.598, 7.777, 12.405], [1.867, 1.55, 12.45], [3.972, 7.535, 16.218], [6.019, 4.172, 6.577], [0.948, 5.666, 8.527], [6.507, 10.48, 12.039], [5.758, 10.089, 10.604], [9.992, 1.498, 7.676], [9.077, 8.004, 11.385], [1.41, 1.772, 5.778], [3.815, 4.312, 10.075], [2.364, 9.515, 6.303], [7.235, 5.285, 6.432], [5.365, 0.501, 13.027], [2.581, 3.344, 10.555], [0.491, 7.911, 9.715], [6.625, 4.953, 11.393], [8.666, 8.402, 12.874], [4.112, 3.984, 8.494], [5.928, 7.349, 8.442], [10.37, 1.303, 6.094], [6.92, 6.295, 10.508], [0.007, 6.744, 15.72], [1.483, 3.366, 7.786], [7.153, 9.065, 12.774], [3.174, 9.209, 10.785], [5.323, 4.177, 10.729], [0.302, 5.558, 11.422], [8.346, 4.826, 5.315], [1.446, 1.48, 21.586], [3.159, 5.375, 23.437], [10.158, 0.124, 23.434], [8.422, 9.224, 21.238], [6.658, 7.903, 23.247], [2.124, 1.073, 15.657], [4.796, 3.782, 17.349], [3.18, 8.105, 21.134], [3.146, 9.535, 19.61], [3.185, 1.556, 19.711], [1.405, 0.898, 18.032], [10.159, 3.901, 24.823], [10.261, 9.364, 19.414], [8.407, 2.608, 25.194], [4.937, 3.993, 21.031], [1.408, 1.238, 23.717], [2.935, 6.708, 19.615], [4.908, 7.86, 25.202], [3.159, 3.9, 24.82], [4.91, 1.517, 21.58], [4.91, 1.237, 23.717], [-0.041, 6.694, 19.57], [4.874, 9.281, 21.416], [8.359, 1.501, 21.615], [3.157, 2.649, 23.233], [6.56, 8.041, 21.158], [4.891, 6.779, 21.553], [1.412, 5.048, 25.254], [3.158, 0.122, 23.431], [8.409, 6.493, 23.734], [1.408, 2.607, 25.187], [0.065, 9.482, 16.147], [1.468, 5.4, 20.083], [8.409, 10.304, 25.251], [10.159, 5.377, 23.441], [4.823, 0.24, 19.936], [10.158, 9.157, 24.829], [1.41, 0.217, 19.946], [6.722, 1.5, 19.701], [4.909, 2.606, 25.189], [10.151, 2.653, 23.236], [8.569, 6.407, 15.83], [4.909, 5.047, 25.252], [10.166, 8.095, 21.139], [10.15, 7.904, 23.248], [8.406, 7.861, 25.209], [6.801, 4.092, 19.185], [6.657, 2.651, 23.234], [-0.256, 1.599, 14.549], [8.408, 1.24, 23.719], [10.146, 2.796, 21.168], [4.911, 6.489, 23.73], [6.66, 3.9, 24.822], [8.576, 7.325, 17.699], [4.786, 7.162, 17.604], [7.027, 5.128, 15.592], [8.436, 0.159, 19.846], [3.159, 9.156, 24.826], [6.661, 5.376, 23.439], [1.41, 10.303, 25.248], [6.727, 2.95, 21.102], [4.908, 10.302, 25.248], [1.406, 7.861, 25.201], [8.41, 5.049, 25.255], [0.209, 0.902, 16.316], [3.204, 2.918, 21.165], [6.659, 9.155, 24.828], [1.384, 3.986, 21.47], [1.409, 6.49, 23.731], [6.66, 0.122, 23.434], [3.156, 7.9, 23.245], [8.429, 6.751, 21.498], [8.513, 7.05, 13.756], [7.26, 7.977, 15.674], [6.661, 8.684, 17.483], [4.905, 0.838, 17.831], [9.345, 2.258, 17.325], [8.43, 5.59, 19.407], [6.604, 6.827, 19.495], [8.516, 3.998, 21.099], [3.653, 2.847, 14.997], [6.014, 7.279, 13.849], [1.058, 3.457, 16.701], [7.797, 0.906, 11.89], [0.434, 7.928, 17.612], [1.399, 6.695, 21.661], [9.84, 9.393, 13.375], [6.245, 2.106, 15.564], [9.864, 1.043, 12.445], [4.073, 0.339, 14.668], [6.824, 2.143, 17.454], [4.76, 8.899, 15.702], [1.498, 3.047, 14.09], [3.072, 2.322, 17.448], [1.002, 8.251, 14.429], [4.822, 5.388, 19.148], [4.351, 6.33, 15.171], [6.493, 9.451, 19.606], [2.902, 4.1, 19.351], [9.193, 4.859, 17.235], [2.388, 7.804, 16.365], [1.376, 9.2, 21.383], [5.282, 4.157, 14.936], [0.012, 3.972, 19.196], [10.084, 1.336, 19.845]]}, "run_times": ["melt and quench of 2 cells with the learned potential PET-MAD, 64 runs (177 atoms): 2,506 to 5,642 s each on 4 vCPUs (AMD EPYC, Intel Xeon).", "r²SCAN relaxation in VASP, 128 runs (177 atoms): 2,319 to 20,330 s each on 16 vCPUs (AMD EPYC, Intel Xeon).", "HSE06 single point in VASP, 4 runs (177 atoms): 1,984 to 5,320 s each on 16 vCPUs (AMD EPYC)."]}